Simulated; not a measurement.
{"series": "Responses to fields and strains: Hf0.5Zr0.5O2 with n Si on cation sites, in a cell of 32 formula units, stress-free", "what_changes": "the number n", "about": "These values are gathered from the members' own records, and the series may have further members that aren't given here. A pair of members is compared in the methods that have both. The methods disagree on it if two put it in opposite orders, each by more than any stated margin, and it's otherwise too close to tell if one is within that margin. Signs are counted likewise. A percentage is null where the mean size is within the margin. Agreement between methods doesn't show that they're right.", "quantities": [{"quantity": "the polar phase's mean static permittivity", "methods_and_checks": ["DFT, for one domain at 0 K, from structures that the learned potential PET-MAD proposed. Each functional has its own relaxations. Against measurements, the static permittivity of stress-free cells in r²SCAN+rVV10 had errors of −31 to +145% (8 values) in HfO2 and its alloys and −11 to +27% (6 values) in ZrO2 and its alloys."], "members": [{"member": "n = 0 (Hf16Zr16O64)", "r²SCAN+rVV10": 22.9, "r²SCAN": 23.6, "PBEsol": 24.2, "LDA": 22.7, "HSE06": 22.7}, {"member": "n = 1 (Zr16Hf15SiO64)", "r²SCAN+rVV10": 23.0, "r²SCAN": 23.9, "PBEsol": 24.3, "LDA": 22.8, "HSE06": 23.0}, {"member": "n = 2 (Hf15Zr15Si2O64)", "note": "In HSE06 the polar cell lies 25% of the way from the pure phase to the tetragonal phase, so its piezoelectric constants can be far from an undistorted one's. In HSE06 the polar cell would deform if it were wholly free, so its permittivity is only that of a held cell.", "r²SCAN+rVV10": 25.0, "r²SCAN": 26.2, "PBEsol": 26.3, "LDA": 25.1}, {"member": "n = 3 (Zr15Hf14Si3O64)", "r²SCAN+rVV10": 30.9, "LDA": 25.6}, {"member": "n = 4 (Hf14Zr14Si4O64)", "note": "No value in r²SCAN+rVV10. It relaxed to a structure nearer to the tetragonal phase."}, {"member": "n = 6 (Hf13Zr13Si6O64)", "note": "No value in r²SCAN+rVV10. It relaxed to a structure nearer to the tetragonal phase."}]}, {"quantity": "the polar phase's e33, in C/m²", "methods_and_checks": ["DFT, for one domain at 0 K, from structures that the learned potential PET-MAD proposed. Each functional has its own relaxations. Signs are for an axis along the polarisation, as counted from the fluorite structure. This quantity wasn't checked against measurements in HfO2 or ZrO2."], "members": [{"member": "n = 0 (Hf16Zr16O64)", "r²SCAN+rVV10": -1.52, "r²SCAN": -1.37, "PBEsol": -1.44, "LDA": -1.61, "HSE06": -1.35}, {"member": "n = 1 (Zr16Hf15SiO64)", "r²SCAN+rVV10": -1.31, "r²SCAN": -1.14, "PBEsol": -1.23, "LDA": -1.45, "HSE06": -1.11}, {"member": "n = 2 (Hf15Zr15Si2O64)", "note": "In HSE06 the polar cell lies 25% of the way from the pure phase to the tetragonal phase, so its piezoelectric constants can be far from an undistorted one's. In HSE06 the polar cell would deform if it were wholly free.", "r²SCAN+rVV10": -1.78, "r²SCAN": -1.98, "PBEsol": -1.71, "LDA": -1.65}, {"member": "n = 3 (Zr15Hf14Si3O64)", "r²SCAN+rVV10": -3.33, "PBEsol": -2.7, "LDA": -1.87}, {"member": "n = 4 (Hf14Zr14Si4O64)", "note": "No value in r²SCAN+rVV10. It relaxed to a structure nearer to the tetragonal phase."}, {"member": "n = 6 (Hf13Zr13Si6O64)", "note": "No value in r²SCAN+rVV10. It relaxed to a structure nearer to the tetragonal phase."}], "agreement": {"margin": 0.015, "all methods": {"on_each_member's_sign": {"agree": 4, "disagree": 0}, "on_each_pair's_order": {"agree": 6, "disagree": 0}}, "PBEsol against r²SCAN+rVV10": {"on_each_member's_sign": {"agree": 4, "disagree": 0}, "on_each_pair's_order": {"agree": 6, "disagree": 0}, "mean_difference": 0.215, "mean_absolute_difference_as_percent_of_the_mean_size": 10.8, "mean_absolute_difference_in_changes_between_members_as_percent_of_their_mean_size": 26.6}, "LDA against r²SCAN+rVV10": {"on_each_member's_sign": {"agree": 4, "disagree": 0}, "on_each_pair's_order": {"agree": 6, "disagree": 0}, "mean_difference": 0.34, "mean_absolute_difference_as_percent_of_the_mean_size": 22.9, "mean_absolute_difference_in_changes_between_members_as_percent_of_their_mean_size": 79.4}, "r²SCAN against r²SCAN+rVV10": {"on_each_member's_sign": {"agree": 3, "disagree": 0}, "on_each_pair's_order": {"agree": 3, "disagree": 0}, "mean_difference": 0.04, "mean_absolute_difference_as_percent_of_the_mean_size": 11.3, "mean_absolute_difference_in_changes_between_members_as_percent_of_their_mean_size": 78.7}, "HSE06 against r²SCAN+rVV10": {"on_each_member's_sign": {"agree": 2, "disagree": 0}, "on_each_pair's_order": {"agree": 1, "disagree": 0}, "mean_difference": 0.185, "mean_absolute_difference_as_percent_of_the_mean_size": 13.1, "mean_absolute_difference_in_changes_between_members_as_percent_of_their_mean_size": 14.3}}}, {"quantity": "the polar phase's d33 with its plane clamped, in pm/V", "methods_and_checks": ["DFT, for one domain at 0 K, from structures that the learned potential PET-MAD proposed. Each functional has its own relaxations. Signs are for an axis along the polarisation, as counted from the fluorite structure. This quantity wasn't checked against measurements in HfO2 or ZrO2."], "members": [{"member": "n = 0 (Hf16Zr16O64)", "r²SCAN+rVV10": -3.88, "r²SCAN": -3.48, "PBEsol": -3.82, "LDA": -4.16, "HSE06": -3.32}, {"member": "n = 1 (Zr16Hf15SiO64)", "r²SCAN+rVV10": -3.48, "r²SCAN": -3.01, "PBEsol": -3.4, "LDA": -3.88, "HSE06": -2.86}, {"member": "n = 2 (Hf15Zr15Si2O64)", "note": "In HSE06 the polar cell lies 25% of the way from the pure phase to the tetragonal phase, so its piezoelectric constants can be far from an undistorted one's. In HSE06 the polar cell would deform if it were wholly free. The polar phase's softest strain has a modulus of 27 GPa in r²SCAN+rVV10, 1 GPa in r²SCAN, 25 GPa in PBEsol and 20 GPa in LDA, so the constants d that involve it are uncertain.", "r²SCAN+rVV10": -4.98, "r²SCAN": -13.04, "PBEsol": -4.88, "LDA": -4.17}, {"member": "n = 3 (Zr15Hf14Si3O64)", "note": "Its own record lists a doubt. The polar phase's softest strain has a modulus of 40 GPa in r²SCAN+rVV10, 31 GPa in PBEsol and 66 GPa in LDA, so the constants d that involve it are uncertain.", "r²SCAN+rVV10": -11.51, "PBEsol": -12.16, "LDA": -4.91}, {"member": "n = 4 (Hf14Zr14Si4O64)", "note": "No value in r²SCAN+rVV10. It relaxed to a structure nearer to the tetragonal phase."}, {"member": "n = 6 (Hf13Zr13Si6O64)", "note": "No value in r²SCAN+rVV10. It relaxed to a structure nearer to the tetragonal phase."}], "agreement": {"margin": 0.05, "all methods": {"on_each_member's_sign": {"agree": 4, "disagree": 0}, "on_each_pair's_order": {"agree": 5, "disagree": 0, "too_close_to_tell": 1}}, "PBEsol against r²SCAN+rVV10": {"on_each_member's_sign": {"agree": 4, "disagree": 0}, "on_each_pair's_order": {"agree": 6, "disagree": 0}, "mean_difference": -0.102, "mean_absolute_difference_as_percent_of_the_mean_size": 3.7, "mean_absolute_difference_in_changes_between_members_as_percent_of_their_mean_size": 9.0}, "LDA against r²SCAN+rVV10": {"on_each_member's_sign": {"agree": 4, "disagree": 0}, "on_each_pair's_order": {"agree": 5, "disagree": 0, "too_close_to_tell": 1}, "mean_difference": 1.68, "mean_absolute_difference_as_percent_of_the_mean_size": 33.9, "mean_absolute_difference_in_changes_between_members_as_percent_of_their_mean_size": 87.7}, "r²SCAN against r²SCAN+rVV10": {"on_each_member's_sign": {"agree": 3, "disagree": 0}, "on_each_pair's_order": {"agree": 3, "disagree": 0}, "mean_difference": -2.4, "mean_absolute_difference_as_percent_of_the_mean_size": 72.4, "mean_absolute_difference_in_changes_between_members_as_percent_of_their_mean_size": 568.7}, "HSE06 against r²SCAN+rVV10": {"on_each_member's_sign": {"agree": 2, "disagree": 0}, "on_each_pair's_order": {"agree": 1, "disagree": 0}, "mean_difference": 0.59, "mean_absolute_difference_as_percent_of_the_mean_size": 16.0, "mean_absolute_difference_in_changes_between_members_as_percent_of_their_mean_size": 15.0}}}, {"quantity": "the tetragonal phase's mean static permittivity", "methods_and_checks": ["DFT, for one domain at 0 K, from structures that the learned potential PET-MAD proposed. Each functional has its own relaxations. Against measurements, the static permittivity of stress-free cells in r²SCAN+rVV10 had errors of −31 to +145% (8 values) in HfO2 and its alloys and −11 to +27% (6 values) in ZrO2 and its alloys."], "members": [{"member": "n = 0 (Hf16Zr16O64)", "r²SCAN+rVV10": 60.2, "r²SCAN": 77.3, "PBEsol": 63.4, "LDA": 46.2, "HSE06": 62.9}, {"member": "n = 1 (Zr16Hf15SiO64)", "note": "In r²SCAN and HSE06 the tetragonal cell has distorted with the cell's own period, and only 52% of the Hf and Zr that could have eight bonds keep them. That can halve its permittivity. The other methods are in a less distorted form.", "r²SCAN+rVV10": 51.2, "r²SCAN": 34.5, "PBEsol": 52.1, "LDA": 37.4, "HSE06": 30.3}, {"member": "n = 2 (Hf15Zr15Si2O64)", "note": "In every method the tetragonal cell has distorted with the cell's own period, and only 60 to 77% of the Hf and Zr that could have eight bonds keep them. That can halve its permittivity. In r²SCAN+rVV10 the tetragonal cell would deform if it were wholly free, so its permittivity is only that of a held cell. The other methods weren't tested for that.", "PBEsol": 121.0, "LDA": 58.8, "HSE06": 60.8}, {"member": "n = 3 (Zr15Hf14Si3O64)", "note": "In every method the tetragonal cell has distorted with the cell's own period, and only 48 to 72% of the Hf and Zr that could have eight bonds keep them. That can halve its permittivity. In r²SCAN+rVV10 the tetragonal cell would deform if it were wholly free, so its permittivity is only that of a held cell. The other methods weren't tested for that.", "PBEsol": 50.6, "LDA": 38.3, "HSE06": 37.8}, {"member": "n = 4 (Hf14Zr14Si4O64)", "note": "In every method the tetragonal cell has distorted with the cell's own period, and only 36 to 64% of the Hf and Zr that could have eight bonds keep them. That can halve its permittivity. In r²SCAN+rVV10 the tetragonal cell would deform if it were wholly free, so its permittivity is only that of a held cell. The other methods weren't tested for that.", "PBEsol": 31.1, "LDA": 27.7, "HSE06": 28.7}, {"member": "n = 6 (Hf13Zr13Si6O64)", "note": "In every method the tetragonal cell has distorted with the cell's own period, and only 42 to 50% of the Hf and Zr that could have eight bonds keep them. That can halve its permittivity. In r²SCAN+rVV10 the tetragonal cell would deform if it were wholly free, so its permittivity is only that of a held cell. The other methods weren't tested for that.", "PBEsol": 28.8, "LDA": 25.3, "HSE06": 23.7}]}, {"quantity": "the monoclinic phase's mean static permittivity", "methods_and_checks": ["DFT, for one domain at 0 K, from structures that the learned potential PET-MAD proposed. Each functional has its own relaxations. Against measurements, the static permittivity of stress-free cells in r²SCAN+rVV10 had errors of −31 to +145% (8 values) in HfO2 and its alloys and −11 to +27% (6 values) in ZrO2 and its alloys."], "members": [{"member": "n = 0 (Hf16Zr16O64)", "r²SCAN+rVV10": 18.5, "r²SCAN": 18.8, "PBEsol": 19.4, "LDA": 18.5, "HSE06": 18.1}, {"member": "n = 1 (Zr16Hf15SiO64)", "r²SCAN+rVV10": 18.2, "r²SCAN": 18.5, "PBEsol": 19.2, "LDA": 18.9, "HSE06": 17.8}, {"member": "n = 2 (Hf15Zr15Si2O64)", "r²SCAN+rVV10": 17.9, "r²SCAN": 18.2, "PBEsol": 18.8, "LDA": 18.2, "HSE06": 17.7}, {"member": "n = 3 (Zr15Hf14Si3O64)", "note": "In every method the monoclinic cell lies 33 to 39% of the way from the pure phase to the tetragonal phase, so its permittivity can be far from an undistorted one's.", "r²SCAN+rVV10": 19.1, "r²SCAN": 19.4, "PBEsol": 19.8, "LDA": 18.8, "HSE06": 18.8}, {"member": "n = 4 (Hf14Zr14Si4O64)", "note": "No value in r²SCAN+rVV10. It relaxed to a structure nearer to the tetragonal phase."}, {"member": "n = 6 (Hf13Zr13Si6O64)", "note": "In r²SCAN+rVV10 and r²SCAN the monoclinic cell lies 25 to 27% of the way from the pure phase to the tetragonal phase, so its permittivity can be far from an undistorted one's.", "r²SCAN+rVV10": 18.6, "r²SCAN": 18.5, "PBEsol": 18.6, "LDA": 18.0, "HSE06": 17.8}], "agreement": {"margin": 0.2, "all methods": {"on_each_member's_sign": {"agree": 5, "disagree": 0}, "on_each_pair's_order": {"agree": 4, "disagree": 2, "too_close_to_tell": 4}}, "r²SCAN against r²SCAN+rVV10": {"on_each_member's_sign": {"agree": 5, "disagree": 0}, "on_each_pair's_order": {"agree": 8, "disagree": 0, "too_close_to_tell": 2}, "mean_difference": 0.22, "mean_absolute_difference_as_percent_of_the_mean_size": 1.4, "mean_absolute_difference_in_changes_between_members_as_percent_of_their_mean_size": 28.6}, "PBEsol against r²SCAN+rVV10": {"on_each_member's_sign": {"agree": 5, "disagree": 0}, "on_each_pair's_order": {"agree": 6, "disagree": 1, "too_close_to_tell": 3}, "mean_difference": 0.7, "mean_absolute_difference_as_percent_of_the_mean_size": 3.8, "mean_absolute_difference_in_changes_between_members_as_percent_of_their_mean_size": 78.6}, "LDA against r²SCAN+rVV10": {"on_each_member's_sign": {"agree": 5, "disagree": 0}, "on_each_pair's_order": {"agree": 5, "disagree": 2, "too_close_to_tell": 3}, "mean_difference": 0.02, "mean_absolute_difference_as_percent_of_the_mean_size": 2.1, "mean_absolute_difference_in_changes_between_members_as_percent_of_their_mean_size": 114.3}, "HSE06 against r²SCAN+rVV10": {"on_each_member's_sign": {"agree": 5, "disagree": 0}, "on_each_pair's_order": {"agree": 6, "disagree": 0, "too_close_to_tell": 4}, "mean_difference": -0.42, "mean_absolute_difference_as_percent_of_the_mean_size": 2.3, "mean_absolute_difference_in_changes_between_members_as_percent_of_their_mean_size": 46.4}}}]}